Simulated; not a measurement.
{"formula": "V3Rh3Pt2", "space_group": "Pmmm", "property": "Bader charges", "method": {"name": "r²SCAN, with Bader's analysis of the density", "program": "our DFT code", "known_error": "In our tests on over 100 crystals, our DFT code's and VASP's mean charges of an element differed by 0.01 e in the median, and by about 0.3 e at most, in perchlorates, where our DFT code's match a calculation with all the electrons."}, "notes": ["Sites are numbered by element in the order of the structure's list, and are given only where an element's atoms differ by 0.05 e or more.", "A Bader charge is not an oxidation state: in a salt it's usually smaller, and in an alloy it also counts how the atoms share the space.", "Our own script averages the atoms' charges, and gives any maximum of the density on a bond between two like atoms of a non-metal or metalloid to those atoms.", "Electrons between the atoms, as in an electride, count as an atom's unless the density has a maximum there.", "The values leave out spin–orbit coupling.", "The remaining notes are on the crystal's structure and ground state.", "r²SCAN can give a metal moments that are too large, or that the real one lacks, and can choose the wrong order."], "caution": "The crystal's structure or ground state is in some doubt; see the notes after the results.", "values": {"mean_charges_e": {"V": 1.19, "Rh": -0.47, "Pt": -1.07}, "charges_of_unlike_sites_e": {"V1": 1.11, "V2": 1.22, "Rh1": -0.32, "Rh2": -0.75, "Rh3": -0.34}, "mean_basin_volumes_Å3": {"V": 9.6, "Rh": 15.3, "Pt": 18.2}}, "structure": {"cell": {"a": 3.8, "b": 3.828, "c": 7.647}, "sites": [["V", "1a", 0, 0, 0], ["V", "2r", 0, 0.5, 0.2574], ["Rh", "1c", 0, 0, 0.5], ["Rh", "1f", 0.5, 0.5, 0], ["Rh", "1h", 0.5, 0.5, 0.5], ["Pt", "2s", 0.5, 0, 0.2482]], "relaxed_in": "r²SCAN", "starting_structure": "a calculated one from the Alexandria database"}, "ground_state": {"method": "r²SCAN", "program": "our DFT code", "energy_above_hull_meV_per_atom": 37, "magnetic_order": "antiferromagnetic"}, "notes_on_the_results": {"notes": ["The remaining notes are on the crystal's structure and ground state.", "In its magnetic order, a distortion strains the crystal by up to 0.2% and shifts atoms by up to 0.01 Å, which is averaged out in the structure that is given."]}, "run_times": {"this_property": ["Our DFT code, r²SCAN single point with Bader charges (16 atoms, 400 k-points, spin-polarised): 85 s on 16 vCPUs (AMD EPYC)."]}}